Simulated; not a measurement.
{"formula": "Bi4(P2S6)3", "space_group": "P2_1/c", "property": "relaxed structure and formation energy", "method": {"name": "r²SCAN+rVV10", "program": "dft", "known_error": "On layered crystals in our tests, it missed measured formation enthalpies by 0.08 eV per atom and volumes by 1.9% on average. Its competing phases and elements may have used any of our builds. Put on one zero, their energies agreed within 0.13 meV per atom in nine of ten, but about one magnetic run in fifty ended in another state."}, "notes": ["A learned potential took the relaxation's first steps, and DFT finished it. No distortion of lower symmetry was looked for, except any that an order of spins or orbitals brings, so the crystal may be unstable against one.", "The values with spin–orbit coupling rest on a further run, with no atom moved. All the others leave it out. In our tests on four compounds of Pb, formation energies lay 0.12 eV per atom below measured enthalpies on average without the coupling, and 0.03 below with it.", "The hull is built from a list of measured and predicted phases of these elements, in the same method. Most of those were relaxed by a learned potential and then loosely by DFT, which in a few left the potential's cell as it was.", "Without spin–orbit coupling, which lowers free atoms of Tl, Pb, Bi and Po, the cohesive energy is too high.", "A label such as Bi1 counts that element's sites, in the structure's order.", "Our list of phases has no other structure of this formula, so none was compared.", "Without spin–orbit coupling, the gap in r²SCAN+rVV10 of a compound of Pb, Bi or Po can be far wider than the real one, as it is in PbTe and Bi₂Te₃.", "With spin–orbit coupling a gap in r²SCAN+rVV10 is usually too narrow, so it needn't be nearer the real one than the gap without."], "caution": "Some of these results are doubtful; see the notes after them.", "values": {"formation_energy_eV_per_atom": -0.377, "energy_above_hull_meV_per_atom": 0, "cohesive_energy_eV_per_atom": 3.48, "band_gap_eV": 1.97, "gap_is_direct": true, "least_direct_gap_eV": 1.97, "density_g_per_cm3": 3.98, "volume_Å3_per_atom": 23.82, "magnetic_order": "none", "formation_energy_with_spin_orbit_eV_per_atom": -0.329, "band_gap_with_spin_orbit_eV": 1.56, "least_direct_gap_with_spin_orbit_eV": 1.56, "dimensions_of_bonding": 2, "is_polar": false, "nearest_neighbours_Å": {"P–S": 2.02, "Bi–S": 2.67}, "neighbours": {"Bi1 and Bi2": "8 S at 2.67 to 3.38 Å", "P1, P2 and P3": "3 S at 2.02 to 2.05 Å and 1 P at 2.23 Å", "S1, S2, S5 and S9": "1 P at 2.02 to 2.03 Å and 1 Bi at 2.67 to 2.77 Å (P–S–Bi 90 to 104°)", "S3 and S6": "1 P at 2.02 to 2.04 Å and 3 Bi at 3.04 to 3.38 Å", "S4, S7 and S8": "1 P at 2.03 to 2.05 Å and 2 Bi at 2.85 to 3.17 Å"}, "shortest_distances_of_other_pairs_Å": {"Bi–P": 3.36}, "lowest_mixture_of_other_formulas": [{"formula": "BiPS4", "space_group": "Ibca", "share_of_atoms": 0.857, "formation_energy_eV_per_atom": -0.385, "structure_is_from": "the Materials Project"}, {"formula": "PS", "space_group": "P2_1/c", "share_of_atoms": 0.143, "formation_energy_eV_per_atom": -0.182, "structure_is_by_analogy": true}], "energy_above_that_mixture_meV_per_atom": -21}, "structure": {"cell": {"a": 9.164, "b": 7.197, "c": 21.93, "beta": 112.74}, "sites": [["Bi", "4e", 0.0757, 0.0786, 0.3349], ["Bi", "4e", 0.3899, 0.1952, 0.6488], ["P", "4e", 0.0735, 0.0554, 0.1436], ["P", "4e", 0.2496, 0.671, 0.6866], ["P", "4e", 0.4229, 0.5639, 0.9521], ["S", "4e", 0.1205, 0.1465, 0.0655], ["S", "4e", 0.1422, 0.0585, 0.8792], ["S", "4e", 0.1456, 0.2506, 0.7172], ["S", "4e", 0.1667, 0.6331, 0.1136], ["S", "4e", 0.2055, 0.5869, 0.9554], ["S", "4e", 0.225, 0.7388, 0.2694], ["S", "4e", 0.424, 0.1171, 0.3813], ["S", "4e", 0.4644, 0.5605, 0.7017], ["S", "4e", 0.4739, 0.1889, 0.0514]], "relaxed_in": "r²SCAN+rVV10", "before_relaxation": {"source": "a guess, made by putting other elements into another crystal's structure, and relaxing or resizing it with learned potentials", "space_group": "P2_1/c", "cell": {"a": 9.235, "b": 7.25, "c": 22.317, "beta": 112.98}, "sites": [["Bi", "4e", 0.0714, 0.0846, 0.3361], ["Bi", "4e", 0.3907, 0.1917, 0.6487], ["P", "4e", 0.0733, 0.0622, 0.1444], ["P", "4e", 0.25, 0.6628, 0.6865], ["P", "4e", 0.423, 0.5601, 0.9516], ["S", "4e", 0.119, 0.1549, 0.0676], ["S", "4e", 0.1398, 0.0541, 0.8784], ["S", "4e", 0.1421, 0.2457, 0.7167], ["S", "4e", 0.1669, 0.6397, 0.1151], ["S", "4e", 0.2065, 0.5829, 0.954], ["S", "4e", 0.2284, 0.7478, 0.2681], ["S", "4e", 0.424, 0.1199, 0.3828], ["S", "4e", 0.4625, 0.5532, 0.7006], ["S", "4e", 0.4762, 0.1941, 0.0532]]}}, "notes_on_the_results": {"notes": ["Through its 8 S, Bi1 shares edges with 4 Bi and 2 P, and corners with 2 Bi and 4 P. Through its 8 S, Bi2 shares edges with 2 Bi and 3 P, and corners with 4 Bi and 2 P. Through its 3 S, P1 shares an edge with 1 Bi, and corners with 3 Bi. Through its 3 S, P2 shares edges with 2 Bi, and corners with 3 Bi. Through its 3 S, P3 shares edges with 2 Bi.", "The strongest bonds, judged by their lengths, form layers, and the shortest contact between those is Bi–S at 3.14 Å.", "The formation energy is relative to rhombohedral Bi, black P (measured enthalpies usually start from red P or else from white P, which lies higher) and orthorhombic S₈.", "The PS in the mixture lies 24 meV per atom below a measured form, which is in space group C2/c (COD 2106562).", "The relaxed crystal is itself among the listed phases, one built by analogy with a form of Bi₂P₃Se₉.", "No moments survive from a start with parallel spins.", "The band gap is direct, at Γ.", "Its band edges weren't searched for again with spin–orbit coupling, so its gap with that may be too wide."]}, "run_times": {"relaxation_and_ground_state": ["The learned potential PET-MAD, first guess at the structure, which DFT may not use (56 atoms): 26 s on 4 vCPUs (AMD EPYC).", "r²SCAN+rVV10 single point, 2 runs (56 atoms): 9 s (9 k-points) and 21 s (8 k-points, spin-polarised) on 16 vCPUs (AMD EPYC).", "r²SCAN+rVV10 relaxation, 2 runs (56 atoms): 28 s (32 k-points, 2 steps) and 37 s (8 k-points, 9 steps) on 16 vCPUs (AMD EPYC).", "r²SCAN+rVV10 single point with band energies, 3 runs (56 atoms, 8 k-points): from 11 s (bands at 10 k-points) to 27 s (bands at 22 k-points) on 16 vCPUs (AMD EPYC), summing to 62 s.", "r²SCAN+rVV10+SOC single point with band energies (56 atoms, 9 k-points, bands at 12 k-points): 57 s on 16 vCPUs (AMD EPYC).", "Together these used 59 vCPU-minutes."]}}